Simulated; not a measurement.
{"title": "Further dissociation, on bare cubic TaN(100), distorted: first Hf(NMe₂)₄ dissociates at its bond to NMe₂; and in this step the fragment gives NMe₂ to the face", "sort": "further dissociation", "process": "Steps of this sort occur in chemical vapour and atomic layer deposition. These molecules and this surface are one of many combinations that were calculated for comparison, and need not be a working process.", "equation": "Hf(NMe₂)₃* → Hf(NMe₂)₂* + NMe₂*", "notation": "A star marks what is bound to the surface. NMe₂ is dimethylamido.", "surface": "bare cubic TaN(100), distorted, carrying the product of Hf(NMe₂)₄ → Hf(NMe₂)₃* + NMe₂*. Its Hf atom is bonded to one N of the face's own", "molecules": ["Hf(NMe₂)₄, tetrakis(dimethylamido)hafnium (TDMAH)"], "series": [{"series": "on several surfaces: first Hf(NMe₂)₄ dissociates at its bond to NMe₂; and in this step the fragment gives NMe₂ to the face", "what_changes": "the surface", "here": "bare cubic TaN(100), distorted"}, {"series": "on bare cubic TaN(100), distorted: first M(NMe₂)₄ dissociates at its bond to NMe₂; and in this step the fragment gives NMe₂ to the face", "what_changes": "the central atom M", "here": "Hf"}, {"series": "on bare cubic TaN(100), distorted: first HfL₄ dissociates at its bond to L; and in this step the fragment gives L to the face", "what_changes": "the ligand L", "here": "NMe₂"}, {"series": "on bare cubic TaN(100), distorted: Hf(NMe₂)₄ loses one NMe₂ after another, the first as it arrives from the gas", "what_changes": "the number of ligands already lost", "here": 1}], "method": {"slab": "The slab was cut from the bulk crystal, with 3 atomic layers. The lowest is held at the bulk's places. The best arrangements from annealing with the learned potential PET-MAD-S were at most 0.01 eV lower in DFT. The cell has r²SCAN+rVV10's own lattice constants. Real cubic TaN has vacancies. This perfect, thin slab distorts, which lifts one top N in four and lowers the energy by about 0.17 eV for each top Ta. That pattern is this cell's, not a measured one, and an adsorbate can change it. For this record DFT relaxed all but the 32 held atoms of the slab's 133 (HfTa₄₈C₈H₂₄N₅₂), in a periodic cell of 12.41 by 12.41 Å at 90° (1.54 nm²) that is 22.5 Å high.", "dft": "Plane-wave PAW DFT in our DFT code, with a cutoff of 510 eV (around which the plane waves fade out), a 3×3 mesh of k-points centred on Γ, Gaussian smearing of 0.2 eV and a dipole correction. Structures were converged on r²SCAN+rVV10's own forces, to 0.03 eV/Å unless a doubt says otherwise, by our optimiser, in which a learned potential only chooses the next point. Each energy is then a single point with a search for lower electronic states, magnetic ones included. The values in rev-vdW-DF2 and RPBE are such single points on r²SCAN+rVV10's structures, and not those methods' own minima or saddles. RPBE has no dispersion term, so can put a state that dispersion binds, as it does a large adsorbed molecule, far too high.", "search": "Paths were searched with the potential PET-MAD (PET-MAD-S 1.6, learned from r²SCAN without spin), with D3(BJ) added. From 9 choices of reacting atoms it relaxed 224 poses with the bonds half made, tried to climb from 32 of them to saddles, and drove the bonds from 20 other starts, and found 12 paths, repeats included. The choices were of these sorts: towards a Ta atom bonded to six N; towards a Ta atom bonded to five N. A second learned potential made 152 further searches for saddles. 6 of the lowest paths were then tried in DFT. The record gives one that runs downhill from the gas if there is one, and otherwise the lowest, preferring those without side reactions. Each saddle has a negative curvature in DFT, and was followed down on both sides. A lower path, or another reaction altogether, may exist.", "zero_point_terms": "They are harmonic, from the vibrations of 15 atoms at and around the reacting bonds, with all the others held. Each is for r²SCAN+rVV10's own states, and needn't suit a method whose value is between others.", "warnings": "The optimiser's points go through the program's interface for dynamics, which can warn of a trajectory's energy whenever the search jumps to an unrelated structure. A real change of electronic state at a given structure shows against its single point, and is then listed as a doubt."}, "known_errors": ["This sort of step hasn't been checked against measurements. Where 17 of our saddles' energies from the gas were set against experiments, mostly for small molecules on silicon and metals, r²SCAN+rVV10 was off by 0.38 eV on average (70% of their mean size), and too low in 16. On the same structures the error was 0.30 eV (55%) in rev-vdW-DF2, 0.28 eV (51%) in RPBE.", "In 97 random steps of this kind, searched with one potential, a second search with twice the tries found a path more than 0.1 eV lower, or one with no barrier, in 16, where barriers averaged 0.9 eV. Three slower ones hadn't ended, and neither search can find a mechanism that wasn't among its routes.", "On our structures, mostly of non-metals, VASP's single points repeated 133 of r²SCAN+rVV10's barriers to 0.008 eV on average (1% of their mean size), and 159 reaction energies to 0.012 eV (1%). A finer k-mesh moved such values by under 0.01 eV on average (under 1%), and by 0.17 eV at most.", "This face's energies depend on the slab's thickness. Molecules and reactions weren't tested so. ", "Energies are electronic ones, extrapolated to no smearing, with no zero-point, thermal or entropy terms and no spin–orbit coupling. They hold for this slab and coverage, and the slab's size wasn't varied for this case."], "doubts": ["Some of these results are doubtful; see the notes after them."], "reacting_bonds": {"site_and_mechanism": "towards a Ta atom bonded to five N", "bonds_to_break": ["Hf97–N108"], "pairs_that_the_search_drew_together": ["N108–Ta66"]}, "outcome": "One saddle was found on the path.", "values": [{"quantity": "barrier", "definition": "The energy of the saddle less that of the surface before the step. The path itself starts 0.07 eV above the latter, and no barrier between those two was calculated.", "eV": {"r²SCAN+rVV10": 1.4, "rev-vdW-DF2": 1.29, "RPBE": 1.12}, "agreement": "The slab's 2 methods with dispersion span 0.11 eV, or 8% of r²SCAN+rVV10's value.", "zero_point_term_to_add_eV": {"r²SCAN+rVV10": 0.0}}, {"quantity": "reverse barrier", "definition": "The energy of the saddle less that of the path's end.", "eV": {"r²SCAN+rVV10": 0.34, "rev-vdW-DF2": 0.32, "RPBE": 0.34}, "agreement": "The slab's 2 methods with dispersion span 0.02 eV, or 6% of r²SCAN+rVV10's value.", "zero_point_term_to_add_eV": {"r²SCAN+rVV10": -0.02}}, {"quantity": "reaction energy", "definition": "The energy of the path's end less that of the surface before the step. It's negative where the step releases energy. The product is the minimum in which this path ends, and may not be the lowest.", "eV": {"r²SCAN+rVV10": 1.06, "rev-vdW-DF2": 0.98, "RPBE": 0.78}, "agreement": "The slab's 2 methods with dispersion agree on the sign, and span 0.08 eV, or 8% of r²SCAN+rVV10's value. RPBE, without dispersion, has the same sign as r²SCAN+rVV10.", "zero_point_term_to_add_eV": {"r²SCAN+rVV10": 0.02}}, {"quantity": "reaction energy to the lowest product found", "definition": "The same equation's energy, to the lowest product of a separate search over sites and conformers, which a learned potential proposed and DFT relaxed. No path to that product was calculated. This case's series take this value. Its route or site, before it relaxed: towards a Ta atom bonded to five N. In it Ta68 is bonded to N52, N96, N95, N84 and N83; Hf97 is bonded to N117, N82, N108 and C116; N126 is bonded to C125, C127 and Ta72.", "eV": {"r²SCAN+rVV10": 0.76, "rev-vdW-DF2": 0.67, "RPBE": 0.31}, "agreement": "The slab's 2 methods with dispersion agree on the sign, and span 0.09 eV, or 12% of r²SCAN+rVV10's value. RPBE, without dispersion, has the same sign as r²SCAN+rVV10."}], "notes": ["No rate is given, since the barrier or the vibrations that were calculated don't support one.", "rev-vdW-DF2's values are less sure, since the program warned of the surface before the step, the saddle and the path's end (density in vacuum).", "In rev-vdW-DF2 the atoms' moments differ much from r²SCAN+rVV10's in the surface before the step, the saddle and the path's end.", "RPBE's values are less sure, since the program warned of the surface before the step, the saddle and the path's end (density in vacuum, unconfirmed state).", "In RPBE the atoms' moments differ much from r²SCAN+rVV10's in the surface before the step, the saddle and the path's end."], "states": {"about": "All of these are r²SCAN+rVV10's, unless a key names another method. An atom's number is its place in the cell, and a bonded neighbour is any atom within about 1.3 times the sum of the covalent radii, which at a saddle can be a mere contact. Energies count from the surface before the step, with any arriving gas far away. An imaginary wavenumber is from DFT's curvature along a direction that the optimiser's model gave, so its size is a lower limit. Atoms' moments are Hirshfeld's. A d band's centre is taken from 10 eV below the Fermi level to 5 eV above. The dipole is the whole cell's, and is positive where its positive end is on top.", "in_order": [{"state": "the surface before the step", "is": "a minimum", "energy_eV": 0.0, "lengths_Å": {"Hf97–N108": 2.26, "N108–Ta66": 3.79}, "bonded_neighbours_Å": {"Ta66": "N50 2.09, N94 2.17, N82 2.19, N93 2.20, N81 2.31", "Hf97": "N117 2.03, N83 2.19, N126 2.23, N108 2.26, C116 2.77", "N108": "C109 1.47, C107 1.47, Ta67 2.24, Hf97 2.26"}, "bader_charges_e": {"Ta66": 1.9, "Hf97": 1.84, "N108": -1.27}, "moments_muB": {"cell": -0.98, "Ta66": -0.06, "Hf97": -0.06, "N108": 0.0}, "work_function_eV": 2.89, "d_band_centres_from_the_fermi_level_eV": {"Ta66": -0.11, "Hf97": 1.0}, "cell's_moment_by_method_muB": {"r²SCAN+rVV10": 1.0, "rev-vdW-DF2": 0.0, "RPBE": 0.4}, "dipole_e_Å": 0.75}, {"state": "the path's start", "is": "a minimum", "energy_eV": 0.07, "lengths_Å": {"Hf97–N108": 2.26, "N108–Ta66": 3.78}, "other_bonds_since_the_reactants": "Hf97–C118 formed"}, {"state": "the saddle", "is": "a saddle", "energy_eV": 1.4, "lengths_Å": {"Hf97–N108": 3.14, "N108–Ta66": 2.78}, "imaginary_wavenumber_per_cm": 196, "bonded_neighbours_Å": {"Ta66": "N94 2.17, N50 2.19, N82 2.20, N93 2.20, N81 2.40", "Hf97": "N117 2.05, N83 2.09, N126 2.17", "N108": "C107 1.46, C109 1.46, Ta67 2.22"}, "bader_charges_e": {"Ta66": 1.84, "Hf97": 1.73, "N108": -1.23}, "moments_muB": {"cell": -0.21, "Ta66": -0.01, "Hf97": 0.0, "N108": 0.0}, "work_function_eV": 2.88, "dipole_e_Å": 0.71}, {"state": "the path's end", "is": "a minimum", "energy_eV": 1.06, "lengths_Å": {"Hf97–N108": 3.83, "N108–Ta66": 2.21}, "bonded_neighbours_Å": {"Ta66": "N93 2.19, N108 2.21, N94 2.21, N82 2.23, N50 2.29, N81 2.36", "Hf97": "N117 2.04, N83 2.09, N126 2.17, C118 2.83", "N108": "C107 1.47, C109 1.47, Ta66 2.21, Ta67 2.46"}, "bader_charges_e": {"Ta66": 1.95, "Hf97": 1.67, "N108": -1.2}, "moments_muB": {"cell": -1.12, "Ta66": -0.01, "Hf97": 0.0, "N108": 0.0}, "work_function_eV": 2.86, "dipole_e_Å": 0.71}]}, "structures": {"about": "Positions in Å of the reacting groups and the atoms that hold them, with the vacuum along +z. The slab is periodic in its plane, so two bonded atoms may be printed a cell apart. The minima and saddles are r²SCAN+rVV10's.", "the path's start": "N50 4.69 7.56 8.13; Ta66 4.56 7.78 10.21; Ta67 4.55 10.70 10.33; N81 6.22 6.19 10.39; N82 6.21 9.25 10.35; N83 6.17 12.41 10.37; N93 3.15 6.17 10.65; N94 2.99 9.24 10.63; Hf97 5.91 12.66 12.49; C107 5.33 9.55 13.20; N108 4.72 10.73 12.58; C109 3.43 10.96 13.25; N117 5.04 13.47 14.14; C118 5.74 12.79 15.21; N126 7.75 13.90 12.57", "the saddle": "N50 4.69 7.56 8.14; Ta66 4.53 7.88 10.30; Ta67 4.55 10.61 10.37; N81 6.23 6.19 10.38; N82 6.25 9.24 10.26; N83 6.16 12.38 10.34; N93 3.14 6.19 10.63; N94 2.87 9.27 10.47; Hf97 6.10 12.48 12.43; C107 5.78 9.28 13.23; N108 4.65 9.70 12.40; C109 3.49 9.79 13.29; N117 5.05 12.72 14.17; C118 5.89 12.39 15.30; N126 7.69 13.95 12.57", "the path's end": "N50 4.67 7.57 8.11; Ta66 4.53 7.85 10.38; Ta67 4.55 10.55 10.42; N81 6.21 6.19 10.39; N82 6.26 9.25 10.23; N83 6.16 12.40 10.31; N93 3.13 6.18 10.63; N94 2.84 9.28 10.47; Hf97 6.12 12.48 12.40; C107 5.84 8.75 13.10; N108 4.64 8.95 12.29; C109 3.52 8.93 13.24; N117 4.97 12.31 14.07; C118 5.86 12.04 15.18; N126 7.71 13.95 12.57"}, "notes_on_the_results": {"doubts": ["The program warned of the electronic state or energy of the lowest product (density in vacuum).", "The program warned of the lowest product in rev-vdW-DF2 (density in vacuum).", "The program warned of the lowest product in RPBE (density in vacuum).", "The program warned of the electronic state or energy of the surface before the step (density in vacuum).", "The program warned of the electronic state or energy of the path's start (changed order, density in vacuum, unconfirmed state).", "The program warned of the electronic state or energy of the saddle (density in vacuum).", "The program warned of the electronic state or energy of the path's end (changed order, density in vacuum)."]}, "run_times": ["search for the lowest product with the learned potential PET-MAD and D3(BJ), 2 runs (133 atoms): 841 to 1,023 s each on 16 vCPUs (AMD EPYC).", "first guesses at the step's saddles with the learned potential PET-MAD and D3(BJ), 2 runs (133 atoms): 771 to 855 s each on 16 vCPUs (AMD EPYC).", "relaxations with a learned potential, and not DFT, 2 runs (133 atoms): 37 to 117 s each on one shared H100.", "checks of the proposed structures with the learned potential PET-MAD and D3(BJ), 3 runs (133 atoms): 34 to 219 s each on 8 vCPUs (AMD EPYC, Intel Xeon).", "r²SCAN+rVV10 relaxation in our DFT code, with the learned potential PET-MAD choosing the steps (96 atoms): 618 s on 16 vCPUs (AMD EPYC).", "a run of our DFT code that needed more memory (96 atoms): 10,564 s on 16 vCPUs (AMD EPYC).", "r²SCAN+rVV10 single point in our DFT code, with a search for lower electronic states, 14 runs (96 to 133 atoms): 1,767 to 12,371 s each on 32 vCPUs (AMD EPYC, AMD EPYC 9755, Intel Xeon).", "r²SCAN+rVV10 relaxation of a molecule in our DFT code, with the learned potential PET-MAD choosing the steps (37 atoms): 147 s on 16 vCPUs (AMD EPYC).", "r²SCAN+rVV10 single point of a molecule in our DFT code, with a search for lower electronic states (37 atoms): 45 s on 16 vCPUs (AMD EPYC).", "r²SCAN+rVV10 relaxation in our DFT code, with the learned potential PET-MAD choosing the steps, 10 runs (133 atoms): 1,913 to 15,425 s each on 32 vCPUs (AMD EPYC, Intel Xeon).", "search for the step's paths with the learned potential PET-MAD and D3(BJ) (133 atoms): 6,708 s on 16 vCPUs (Intel Xeon).", "searches for saddles and their ends with a learned potential, and not DFT, 3 runs (133 atoms): 39 to 533 s each on one shared H100.", "turning groups about their bonds, with no energies: 3 s on 4 vCPUs (AMD EPYC).", "r²SCAN+rVV10 search for saddles and their ends in our DFT code, with the learned potential PET-MAD choosing the steps (133 atoms): 37,184 s on 32 vCPUs (AMD EPYC).", "rev-vdW-DF2 single point in our DFT code, with a search for lower electronic states, 2 runs (133 atoms): 504 to 962 s each on 32 vCPUs (AMD EPYC, Intel Xeon).", "RPBE single point in our DFT code, with a search for lower electronic states, 2 runs (133 atoms): 1,236 to 1,658 s each on 32 vCPUs (AMD EPYC).", "rev-vdW-DF2 single points on 2 structures in our DFT code, with a search for lower electronic states (133 atoms): 1,989 s on 32 vCPUs (Intel Xeon).", "RPBE single points on 2 structures in our DFT code, with a search for lower electronic states (133 atoms): 3,113 s on 32 vCPUs (AMD EPYC).", "r²SCAN+rVV10 force constants by finite differences in our DFT code, 3 runs (133 atoms): 9,087 to 17,042 s each on 32 vCPUs (AMD EPYC, Intel Xeon)."]}